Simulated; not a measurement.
{"material": "Fm-3m TaC(100) on P-6m2 MoP(10-10)", "family": "joints between two conductors", "design": {"substrate": "MoP", "film": "TaC", "fit": 1}, "method": "One abrupt interface between two stoichiometric slabs in vacuum, at 0 K, with the film strained to the substrate. Each crystal was relaxed beforehand in r²SCAN+rVV10 in VASP. The learned potential PET-MAD ranked its faces and endings, and with D3 chose the arrangement, and but for a ferromagnet set the film's thinning and inner displacements and each slab's far face, which DFT holds as they are. r²SCAN+rVV10 in our DFT code (PAW, 480 eV, dipole correction) relaxed up to 6 Å on each side of the interface, and the same atoms of each slab alone, for up to three pairs of endings. The values are those of the pair with the highest work of separation less what its two cuts cost in the potential.", "check_against_measurements": {"summary": "The works were compared with published values for 30 pairs. The 6 pairs of solid elements, whose values rest on estimated surface energies, were 0.27 J/m² off (root mean square), but the 24 of a metal on a carbide, nitride or boride, mostly measured as liquid drops and then raised by 28% (the median by which the solid metals' calculated surface energies exceed their liquids' measured surface tensions), were 1.3 J/m² too high on average, and their differences hardly beat predicting none (1.15 against 1.26 J/m²). The work functions of 41 faces, nearly all of elements, were 0.31 eV off, and 0.11 eV too low on average. Works between other compounds, and the distance, are unchecked. About a fifth of the library was added after this comparison: most of its magnets, ordered alloys and semimetals, every crystal of over 24 atoms, and those with Pr, Nd or a noble gas.", "properties": {"work of separation": {"bar": "missed, with an error in a change of 1.18 J/m², against a bar of 0.45 and 1.44 for predicting no change", "least_change_taken_as_resolved": "1.45 J/m²"}, "contact potential": {"bar": "missed, with an error in a change of 0.41 eV, against a bar of 0.30 and 0.82 for predicting no change", "least_change_taken_as_resolved": "0.45 eV"}}}, "warnings": ["Nothing tests whether the two crystals would react, or whether this interface could be grown. Other faces, endings or oxygen contents can give very different values."], "substrate": {"formula": "MoP", "space_group": "P-6m2", "lattice_lengths_A": [3.229, 3.229, 3.18], "face": "(10-10)", "cells_in_the_ending": 1, "outer_planes_before_relaxing": "P, Mo at 0.9 Å, P at 2.8 Å", "bare_work_function_eV": 5.43}, "film": {"formula": "TaC", "space_group": "Fm-3m", "lattice_lengths_A": [4.455, 4.455, 4.455], "face": "(100)", "cells_in_the_ending": 1, "outer_planes_before_relaxing": "TaC, TaC at 2.2 Å", "bare_work_function_eV": 3.68}, "fit": "1 cell of TaC(100) on 1 of MoP(10-10), with [01-1] along [0001], in 10.3 Å² and 22 atoms; the film is strained by +2.5% and +0.9% in the plane and −0.3% along its normal", "values": {"work_of_separation_J_per_m2": 2.36, "shortest_distance_across_A": 1.83, "contact_potential_eV": -1.75}, "standard_errors": {}, "definitions": {"work_of_separation_J_per_m2": "The energy to part the interface into two relaxed slabs, with the film still strained.", "shortest_distance_across_A": "The shortest distance between an atom of the substrate and one of the film.", "contact_potential_eV": "The film's work function less the substrate's, on the bare faces that join."}, "search": ["the learned potential PET-MAD, with D3's dispersion, relaxed 32 placings, and has a work of separation of 2.64 J/m² for this one", "MoP ends, before relaxing and in one cell of its face, in P, Mo at 0.9 Å, P at 2.8 Å", "TaC ends, before relaxing and in one cell of its face, in TaC, TaC at 2.2 Å"], "other_endings": [], "bonding": "shortest distance across 1.83 Å (C–P, the film's atom first); contacts within 1.17 times their covalent radii and 0.7 Å of both atoms' shortest: C–P 9.7 per nm² at 1.83 Å, Ta–Mo 9.7 per nm² at 3.09 Å", "structure": {"cell_A": [[3.18, 0.0, 0.0], [0.0, 3.229, 0.0], [0.0, 0.0, 38.4]], "symbols": "Mo P Mo P Mo P Mo P Mo P Ta C Ta C Ta C Ta C Ta C Ta C", "substrate_atoms": 10, "positions_from_the_learned_potential_A": [[3.18, 3.23, 6.71], [1.59, 1.61, 7.41], [3.18, 1.61, 9.32], [1.59, 0.0, 10.24], [0.0, 3.23, 12.11], [1.59, 1.61, 13.04], [0.0, 1.61, 14.89], [1.59, 0.0, 15.82], [0.0, 3.23, 17.62], [1.59, 1.61, 18.66], [1.58, 1.61, 31.48], [3.17, 3.22, 31.69], [3.17, 3.22, 29.36], [1.58, 1.61, 29.43], [1.58, 1.61, 27.19], [3.17, 3.22, 27.19], [3.17, 3.23, 24.99], [1.58, 1.61, 24.98], [1.58, 1.61, 22.76], [3.17, 3.23, 22.79], [3.18, 3.23, 20.68], [1.59, 1.61, 20.47]], "relaxed_positions_A": [[3.18, 3.23, 6.71], [1.59, 1.61, 7.41], [3.18, 1.61, 9.32], [1.59, 0.0, 10.24], [0.0, 3.23, 12.11], [1.59, 1.61, 13.04], [-0.0, 1.61, 14.9], [1.59, -0.0, 15.83], [-0.0, 3.23, 17.68], [1.59, 1.61, 18.71], [1.59, 1.62, 31.55], [3.18, 3.23, 31.76], [3.18, 3.23, 29.43], [1.59, 1.61, 29.5], [1.59, 1.61, 27.27], [3.18, 3.23, 27.27], [3.18, 3.23, 25.02], [1.59, 1.61, 25.06], [1.59, 1.61, 22.85], [3.18, 3.23, 22.86], [3.18, 3.23, 20.77], [1.59, 1.61, 20.54]], "largest_force_eV_per_A": 0.018}, "run_times": ["structure search with the learned potential PET-MAD and D3 (22 atoms): 62 s on 16 vCPUs (AMD EPYC).", "r²SCAN+rVV10 relaxation of a slab in our DFT code, 3 runs (10 to 22 atoms): 28 to 48 s each on 16 vCPUs (AMD EPYC).", "r²SCAN+rVV10 single point of a slab in our DFT code, 3 runs (10 to 22 atoms): 6 to 20 s each on 16 vCPUs (AMD EPYC)."]}